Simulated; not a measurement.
{"formula": "Bi2Nb3S6", "space_group": "P6_3/mcm", "property": "relaxed structure and formation energy", "method": {"name": "r²SCAN", "program": "dft", "known_error": "On compounds other than oxides and halides in our tests, it missed measured formation enthalpies by 0.06 eV per atom and volumes by 1.6% on average. Its competing phases and elements may have used one too. Put on one zero, their energies agreed within 0.13 meV per atom in nine of ten, but about one magnetic run in fifty ended in another state."}, "notes": ["A learned potential took the relaxation's first steps, and DFT finished it. No distortion of lower symmetry was looked for, except any that an order of spins or orbitals brings, so the crystal may be unstable against one.", "The values with spin–orbit coupling rest on a further run, with no atom moved. All the others leave it out.", "The hull is built from a list of measured and predicted phases of these elements, in the same method. Most of those were relaxed by a learned potential and then loosely by DFT, which in a few left the potential's cell as it was.", "In our tests the cohesive energies of 22 transition metals missed by 0.4 eV per atom on average, and a compound carries its elements' errors in proportion.", "Without spin–orbit coupling, which lowers free atoms of Tl, Pb, Bi and Po, the cohesive energy is too high.", "The states at the Fermi level are averaged over about 0.1 eV.", "A label such as S1 counts that element's sites, in the structure's order.", "Our list of phases has no other structure of this formula, so none was compared."], "caution": "Some of these results are doubtful; see the notes after them.", "structure": {"cell": {"a": 5.777, "c": 17.4}, "sites": [["Bi", "4d", "1/3", "2/3", 0], ["Nb", "6g", 0.3262, 0, 0.25], ["S", "4e", 0, 0, 0.1585], ["S", "8h", "1/3", "2/3", 0.1619]], "relaxed_in": "r²SCAN", "before_relaxation": {"source": "a calculated one from the Materials Project", "space_group": "P6_3/mcm", "cell": {"a": 5.798, "c": 17.373}, "sites": [["Bi", "4d", "1/3", "2/3", 0], ["Nb", "6g", 0.3256, 0, 0.25], ["S", "4e", 0, 0, 0.1578], ["S", "8h", "1/3", "2/3", 0.1615]]}}, "values": {"formation_energy_eV_per_atom": -1.057, "energy_above_hull_meV_per_atom": 0, "cohesive_energy_eV_per_atom": 4.84, "band_gap_eV": 0.0, "states_at_fermi_level_per_eV_per_atom": 0.34, "unenhanced_sommerfeld_coefficient_mJ_per_K2_per_mol_of_atoms": 0.8, "density_g_per_cm3": 5.87, "volume_Å3_per_atom": 22.86, "magnetic_order": "none", "list_of_orders": [{"order": "parallel spins", "energy_meV_per_magnetic_atom": -1.5}, {"order": "no moments", "energy_meV_per_magnetic_atom": 0}], "formation_energy_with_spin_orbit_eV_per_atom": -1.062, "band_gap_with_spin_orbit_eV": 0.0, "states_at_fermi_level_with_spin_orbit_per_eV_per_atom": 0.32, "dimensions_of_bonding": 3, "is_polar": false, "nearest_neighbours_Å": {"Nb–S": 2.47, "Bi–S": 2.82}, "neighbours": {"Bi": "2 S at 2.82 Å (180° apart) and 3 Bi at 3.34 Å", "Nb": "6 S (2 at 2.47 and 4 at 2.48 Å) and 6 Nb (2 at 3.26 and 4 at 3.37 Å) [NbS₆ trigonal prism]", "S1": "3 Nb at 2.47 Å", "S2": "3 Nb at 2.48 Å and 1 Bi at 2.82 Å"}, "lowest_mixture_of_other_formulas": [{"formula": "Nb3S5", "space_group": "P1", "share_of_atoms": 0.727, "formation_energy_eV_per_atom": -1.31, "structure_is_from": "the Materials Project"}, {"formula": "Bi2S3", "space_group": "Pnma", "share_of_atoms": 0.151, "formation_energy_eV_per_atom": -0.427, "structure_is_from": "the Materials Project"}, {"formula": "Bi", "share_of_atoms": 0.121}], "energy_above_that_mixture_meV_per_atom": -39}, "notes_on_the_results": {"notes": ["Through its 6 S, Nb shares edges with 6 Nb. That count leaves out Bi.", "The formation energy is relative to rhombohedral Bi, bcc Nb and orthorhombic S₈.", "The relaxed crystal is itself among the listed phases, one from the Materials Project, and the Materials Project or the COD lists a sample in its space group.", "This is the lowest state found from nine collinear starts. The list's distances and energies, per Nb, are from rougher runs with fewer k-points, on the structure relaxed from parallel spins. With the two compared states relaxed and with the full k-points, the lowest of them loses its moments."]}, "run_times": {"relaxation_and_ground_state": ["r²SCAN single point, 2 runs (22 atoms): 14 s (72 k-points, light settings) and 26 s (32 k-points, spin-polarised) on 4 vCPUs (AMD EPYC).", "r²SCAN single point, 12 runs: from 8 s (22 atoms, 243 k-points) to 38 s (44 atoms, 36 k-points, spin-polarised, light settings) on 16 vCPUs, summing to 3.7 min.", "r²SCAN relaxation, 2 runs (22 atoms): 10 s (147 k-points, 5 steps) and 16 s (243 k-points, 4 steps) on 16 vCPUs (AMD EPYC).", "r²SCAN single point with band energies (22 atoms, 147 k-points, bands at 57 k-points): 15 s on 16 vCPUs (AMD EPYC).", "r²SCAN single point with density of states (22 atoms, 50 k-points, 400-point k-mesh for the density of states): 11 s on 16 vCPUs (AMD EPYC).", "r²SCAN+SOC single point with density of states (22 atoms, 50 k-points, 400-point k-mesh for the density of states): 38 s on 16 vCPUs (AMD EPYC).", "Together these used 85 vCPU-minutes."]}}